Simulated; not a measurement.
{"material": "amorphous Nd₀.₈Hf₀.₂O₁.₁₆N₀.₂₉ on Ge", "family": "amorphous insulators on silicon, germanium and other cubic channels", "design": {"channel": "Ge", "host": "Nd", "guest": "Hf", "share": 0.2, "nitrogen": 0.2}, "what": "one periodic stack of amorphous Nd₀.₈Hf₀.₂O₁.₁₆N₀.₂₉ and Ge(001), with two interfaces", "formula": "Hf10Nd39Ge88N17O69", "method": "A stack is periodic, with two abrupt interfaces on Ge(001), and has no native oxide, interlayer, hydrogen or fixed charge. The insulator has just enough extra anions to take the electrons of the faces' cut bonds. The insulator was melted and quenched between the faces by the learned potential PET-MAD, with every mass set to 25 u, under restraints that keep the channel whole, its back bonds free of anions, the anions apart and the film unpolarised. Then r²SCAN relaxed it for up to about eight steps at one k-point, with the channel's inner planes held, and lined up the two sides by the potentials at their atoms. The insulator's edges are medians over 6 cells of the glass alone, which PET-MAD quenched and r²SCAN relaxed. They are from PBE0 with 1/ε∞ of exact exchange, in one snapshot of PET-MAD's zero-point and 300 K vibrations. The channel's edges are HSE06's at r²SCAN's lattice, with the valence edge raised as spin–orbit coupling raises r²SCAN's. The code is our DFT code, but for the channel's lattice and spin–orbit shift and the glass's ε∞, which are VASP's.", "check_against_measurements": {"summary": "This method failed its check, against internal photoemission from one group on 12 channels and photoemission from seven groups on silicon. Between channels, a change in the insulator's conduction edge over the channel's valence edge was 0.68 eV off (root mean square), where 0.5 was allowed and predicting no change gives 0.70. A change of insulator was 0.69 eV off for electrons, against 0.64, and 0.87 for holes, against 0.92. Without silica, both were about twice as far off as predicting no change. Against internal photoemission, the conduction edges of insulators other than silica lay 0.5 eV too low on silicon, on average, and 0.5 eV too high on germanium. Barriers for holes were 0.7 eV too high on average, and Al₂O₃'s and HfO₂'s on silicon 0.9 to 2.3 eV too high. Nine of the alloy channels weren't compared, SiGe among them. The channel's gap, which the barrier for electrons subtracts, is unchecked, as are the density, the permittivity and the bonds.", "properties": {}}, "known_limit": "Where our DFT code holds a lanthanide's 4f shell in the core, it uses pslibrary's PAW files with an added f projector. That projector was set by agreement with VASP, so a repeat in VASP isn't wholly independent.", "caveats": ["The potential feels no long-range field, and it sets where the ions near the interface end up, and so the interface's dipole. Melting eight pairs again in r²SCAN moved their mean barriers by up to 0.7 eV, and the standard errors leave that out.", "A stack has a gap if r²SCAN gives it over 0.3 eV at its one k-point. The others are averaged in, and the mean is unsound if they are the majority.", "The learned potential treated Nd as La. DFT has Nd with its 4f shell in the core, so the edges leave out any 4f levels.", "By our own rule, a cell is partly crystallised if its cations' strongest Bragg peak is over half a perfect crystal's. Glassy ones have 0.15 to 0.4 of it, and some lie between.", "The hybrid's gaps of these glasses can miss those of real films by about 2 eV either way. Silica's is 9.9 eV against a measured 8.9 (Afanas'ev and Stesmans, 2000)."], "this_stack": {"electron_barrier_ev": null, "hole_barrier_ev": null, "r2scan_gap_at_one_k_point_ev": 0.031}, "mean_of_all_stacks": {"electron_barrier_ev": null, "hole_barrier_ev": null, "percent_with_a_gap": 30.0}, "partly_crystallised": false, "strongest_bragg_peak_of_the_cations": 0.296, "mean_atom_of_the_channel_faces": {"bonds_to_insulator_anions": 1.812, "bonds_to_insulator_cations": 0.0, "bonds_along_the_face": 0.0, "share_with_under_four_bonds": 0.188}, "largest_force_left_ev_angstrom": 0.208, "quench_ps": 13.8, "structure_from_learned_potential": {"lattice_angstrom": [[11.361, 0.0, 0.0], [0.0, 11.361, 0.0], [0.0, 0.0, 34.179]], "sites_fractional": [["Ge", 0.0234, 0.0192, 0.4181], ["Ge", 0.2378, 0.2197, 0.4118], ["Ge", 0.9758, 0.4773, 0.4063], ["Ge", 0.2736, 0.762, 0.4295], ["Ge", 0.5002, 0.9505, 0.4319], ["Ge", 0.7625, 0.2593, 0.4013], ["Ge", 0.5314, 0.5066, 0.4139], ["Ge", 0.757, 0.7204, 0.4243], ["Ge", 0.133, 0.3681, 0.3716], ["Ge", 0.3914, 0.0994, 0.3799], ["Ge", 0.1444, 0.8733, 0.38], ["Ge", 0.3747, 0.63, 0.3798], ["Ge", 0.6233, 0.3764, 0.3661], ["Ge", 0.8864, 0.1132, 0.3711], ["Ge", 0.636, 0.8667, 0.3819], ["Ge", 0.8756, 0.6318, 0.3713], ["Ge", 0.0014, 0.2491, 0.3309], ["Ge", 0.2537, 0.9993, 0.3341], ["Ge", 0.0097, 0.7592, 0.3345], ["Ge", 0.2565, 0.5047, 0.3341], ["Ge", 0.4917, 0.2411, 0.3331], ["Ge", 0.7478, 0.9934, 0.3343], ["Ge", 0.5037, 0.7501, 0.336], ["Ge", 0.7527, 0.5051, 0.3297], ["Ge", 0.125, 0.125, 0.2908], ["Ge", 0.375, 0.375, 0.2908], ["Ge", 0.125, 0.625, 0.2908], ["Ge", 0.375, 0.875, 0.2908], ["Ge", 0.625, 0.125, 0.2908], ["Ge", 0.875, 0.375, 0.2908], ["Ge", 0.625, 0.625, 0.2908], ["Ge", 0.875, 0.875, 0.2908], ["Ge", 0.0, 0.0, 0.2493], ["Ge", 0.25, 0.25, 0.2493], ["Ge", 0.0, 0.5, 0.2493], ["Ge", 0.25, 0.75, 0.2493], ["Ge", 0.5, 0.0, 0.2493], ["Ge", 0.75, 0.25, 0.2493], ["Ge", 0.5, 0.5, 0.2493], ["Ge", 0.75, 0.75, 0.2493], ["Ge", 0.125, 0.375, 0.2077], ["Ge", 0.375, 0.125, 0.2077], ["Ge", 0.125, 0.875, 0.2077], ["Ge", 0.375, 0.625, 0.2077], ["Ge", 0.625, 0.375, 0.2077], ["Ge", 0.875, 0.125, 0.2077], ["Ge", 0.625, 0.875, 0.2077], ["Ge", 0.875, 0.625, 0.2077], ["Ge", 0.0, 0.25, 0.1662], ["Ge", 0.25, 0.0, 0.1662], ["Ge", 0.0, 0.75, 0.1662], ["Ge", 0.25, 0.5, 0.1662], ["Ge", 0.5, 0.25, 0.1662], ["Ge", 0.75, 0.0, 0.1662], ["Ge", 0.5, 0.75, 0.1662], ["Ge", 0.75, 0.5, 0.1662], ["Ge", 0.125, 0.125, 0.1246], ["Ge", 0.375, 0.375, 0.1246], ["Ge", 0.125, 0.625, 0.1246], ["Ge", 0.375, 0.875, 0.1246], ["Ge", 0.625, 0.125, 0.1246], ["Ge", 0.875, 0.375, 0.1246], ["Ge", 0.625, 0.625, 0.1246], ["Ge", 0.875, 0.875, 0.1246], ["Ge", 0.9919, 0.0065, 0.0849], ["Ge", 0.2563, 0.2439, 0.0852], ["Ge", 0.9993, 0.5037, 0.0845], ["Ge", 0.2485, 0.756, 0.0811], ["Ge", 0.4942, 0.0012, 0.0794], ["Ge", 0.7428, 0.2565, 0.0823], ["Ge", 0.5016, 0.5076, 0.0801], ["Ge", 0.7484, 0.7473, 0.0815], ["Ge", 0.1274, 0.3711, 0.0496], ["Ge", 0.3672, 0.1304, 0.0368], ["Ge", 0.1252, 0.8983, 0.0435], ["Ge", 0.3759, 0.6362, 0.0375], ["Ge", 0.6321, 0.3856, 0.0364], ["Ge", 0.8645, 0.1265, 0.0432], ["Ge", 0.6201, 0.868, 0.0384], ["Ge", 0.8782, 0.6214, 0.0404], ["Ge", 0.0031, 0.2515, 0.0085], ["Ge", 0.1996, 0.0371, 0.9927], ["Ge", 0.9819, 0.7838, 0.007], ["Ge", 0.2621, 0.4743, 0.007], ["Ge", 0.4862, 0.2776, 0.9968], ["Ge", 0.7504, 0.9931, 0.9983], ["Ge", 0.5124, 0.7439, 0.988], ["Ge", 0.8082, 0.4643, 0.9939], ["Nd", 0.2741, 0.876, 0.9175], ["Nd", 0.1103, 0.7736, 0.7051], ["N", 0.2075, 0.5847, 0.6025], ["Nd", 0.5668, 0.4207, 0.5616], ["O", 0.9943, 0.7199, 0.5482], ["O", 0.6991, 0.2298, 0.4475], ["Hf", 0.9375, 0.9786, 0.7529], ["Nd", 0.4994, 0.3123, 0.6579], ["O", 0.8742, 0.957, 0.6388], ["O", 0.8099, 0.5421, 0.9471], ["O", 0.1025, 0.9548, 0.9005], ["O", 0.2309, 0.722, 0.7665], ["O", 0.7696, 0.956, 0.5422], ["O", 0.2841, 0.2868, 0.4562], ["Nd", 0.486, 0.9819, 0.6509], ["O", 0.954, 0.1283, 0.7906], ["Nd", 0.4782, 0.2294, 0.4799], ["Nd", 0.4027, 0.0968, 0.8451], ["N", 0.3704, 0.3843, 0.9805], ["O", 0.4923, 0.0521, 0.7798], ["O", 0.1837, 0.5296, 0.9656], ["Hf", 0.1746, 0.374, 0.8541], ["Nd", 0.0501, 0.6943, 0.4836], ["O", 0.5755, 0.6177, 0.9633], ["N", 0.4677, 0.8281, 0.9451], ["O", 0.9061, 0.0621, 0.8725], ["N", 0.2966, 0.9066, 0.6912], ["O", 0.5103, 0.443, 0.461], ["O", 0.6639, 0.9184, 0.6763], ["O", 0.0861, 0.5802, 0.7138], ["O", 0.9527, 0.9756, 0.4615], ["N", 0.9131, 0.3514, 0.9774], ["O", 0.8796, 0.3965, 0.7443], ["N", 0.0949, 0.161, 0.9751], ["Nd", 0.1366, 0.7192, 0.8338], ["O", 0.4292, 0.4665, 0.7761], ["Hf", 0.9435, 0.3051, 0.5644], ["O", 0.8352, 0.7234, 0.4703], ["O", 0.2205, 0.6894, 0.8994], ["O", 0.6619, 0.5606, 0.5233], ["Nd", 0.0049, 0.9663, 0.5929], ["O", 0.565, 0.4958, 0.6252], ["Nd", 0.1838, 0.4576, 0.6628], ["O", 0.8635, 0.3715, 0.4205], ["Nd", 0.7601, 0.116, 0.8287], ["O", 0.2184, 0.5372, 0.8321], ["O", 0.1856, 0.5531, 0.5047], ["Nd", 0.4851, 0.6546, 0.4932], ["Nd", 0.547, 0.9757, 0.5459], ["O", 0.0612, 0.9011, 0.784], ["O", 0.0683, 0.7948, 0.6348], ["O", 0.1708, 0.0587, 0.6124], ["O", 0.0528, 0.0788, 0.7194], ["N", 0.1201, 0.3488, 0.554], ["Nd", 0.802, 0.726, 0.8295], ["O", 0.7255, 0.6539, 0.6882], ["O", 0.7586, 0.547, 0.8598], ["Nd", 0.873, 0.5972, 0.7362], ["Nd", 0.2197, 0.5049, 0.764], ["Hf", 0.607, 0.9098, 0.9152], ["O", 0.2085, 0.1952, 0.8681], ["O", 0.7669, 0.1161, 0.7272], ["Hf", 0.7434, 0.2904, 0.7339], ["N", 0.7061, 0.0258, 0.9481], ["N", 0.0217, 0.3961, 0.8821], ["Nd", 0.5976, 0.2042, 0.9135], ["Nd", 0.4102, 0.2428, 0.7539], ["O", 0.5735, 0.026, 0.4714], ["Nd", 0.0968, 0.3438, 0.4829], ["Hf", 0.8032, 0.8123, 0.665], ["Nd", 0.2115, 0.1338, 0.6752], ["O", 0.7921, 0.9303, 0.7902], ["O", 0.9942, 0.5154, 0.4576], ["Hf", 0.1068, 0.215, 0.7613], ["O", 0.4154, 0.5847, 0.5549], ["Nd", 0.4082, 0.6609, 0.6199], ["O", 0.5176, 0.2603, 0.8505], ["Nd", 0.7683, 0.7414, 0.5409], ["Nd", 0.7701, 0.1327, 0.6452], ["Nd", 0.779, 0.5057, 0.6373], ["Nd", 0.0919, 0.042, 0.8401], ["Nd", 0.2763, 0.1977, 0.5721], ["O", 0.9234, 0.1611, 0.5963], ["N", 0.5727, 0.1482, 0.6218], ["O", 0.3747, 0.3572, 0.5443], ["N", 0.2115, 0.3028, 0.7218], ["Nd", 0.9354, 0.2385, 0.9159], ["N", 0.7132, 0.778, 0.8973], ["O", 0.9868, 0.5221, 0.637], ["O", 0.8128, 0.4179, 0.5761], ["N", 0.4051, 0.8363, 0.451], ["Nd", 0.3702, 0.5575, 0.9254], ["O", 0.0315, 0.7543, 0.9589], ["Hf", 0.0377, 0.6558, 0.6032], ["O", 0.4959, 0.7979, 0.748], ["O", 0.2852, 0.9066, 0.8408], ["Nd", 0.031, 0.5754, 0.9247], ["O", 0.8703, 0.8868, 0.9883], ["O", 0.4125, 0.0957, 0.9128], ["O", 0.8329, 0.7106, 0.614], ["O", 0.6897, 0.5957, 0.7772], ["O", 0.5857, 0.7942, 0.5209], ["O", 0.3649, 0.5511, 0.6815], ["O", 0.4764, 0.8557, 0.5995], ["O", 0.3023, 0.3944, 0.8969], ["Nd", 0.9008, 0.4143, 0.8194], ["O", 0.7243, 0.2993, 0.795], ["Nd", 0.6361, 0.9453, 0.746], ["Nd", 0.3254, 0.8974, 0.772], ["O", 0.1119, 0.1447, 0.4347], ["Nd", 0.7602, 0.4118, 0.4851], ["N", 0.905, 0.8277, 0.7148], ["O", 0.2948, 0.2921, 0.6346], ["O", 0.6008, 0.0206, 0.8694], ["O", 0.7486, 0.3219, 0.6729], ["N", 0.0987, 0.35, 0.7995], ["Nd", 0.917, 0.8912, 0.9172], ["Hf", 0.2524, 0.4908, 0.5528], ["Hf", 0.6811, 0.6074, 0.9122], ["O", 0.5391, 0.5299, 0.8876], ["O", 0.645, 0.6086, 0.4356], ["O", 0.5742, 0.3407, 0.7253], ["O", 0.4127, 0.1439, 0.6953], ["O", 0.2399, 0.1191, 0.7838], ["N", 0.9109, 0.2682, 0.5083], ["N", 0.3182, 0.8206, 0.6722], ["Nd", 0.53, 0.5999, 0.7315], ["O", 0.9524, 0.6121, 0.7996], ["O", 0.7637, 0.2617, 0.8821], ["Nd", 0.2752, 0.2316, 0.9361], ["Nd", 0.8001, 0.0879, 0.491], ["Nd", 0.581, 0.4431, 0.8263], ["O", 0.6365, 0.2789, 0.5191], ["O", 0.4013, 0.1062, 0.5298], ["O", 0.9646, 0.7346, 0.8734]]}, "structure_after_r2scan": {"lattice_angstrom": [[11.361, 0.0, 0.0], [0.0, 11.361, 0.0], [0.0, 0.0, 34.179]], "sites_fractional": [["Ge", 0.0179, 0.0231, 0.4175], ["Ge", 0.2367, 0.2184, 0.4141], ["Ge", 0.9712, 0.4731, 0.4089], ["Ge", 0.269, 0.762, 0.4312], ["Ge", 0.4969, 0.9508, 0.4328], ["Ge", 0.7565, 0.2608, 0.4047], ["Ge", 0.5284, 0.508, 0.4172], ["Ge", 0.7568, 0.7181, 0.4251], ["Ge", 0.1313, 0.3677, 0.374], ["Ge", 0.3878, 0.1002, 0.3804], ["Ge", 0.1424, 0.8761, 0.3807], ["Ge", 0.3718, 0.6287, 0.3814], ["Ge", 0.62, 0.3775, 0.3685], ["Ge", 0.8804, 0.1184, 0.3716], ["Ge", 0.6357, 0.8677, 0.3832], ["Ge", 0.8763, 0.6278, 0.3723], ["Ge", 0.0013, 0.25, 0.3316], ["Ge", 0.2518, 0.9993, 0.3338], ["Ge", 0.0087, 0.7586, 0.3348], ["Ge", 0.255, 0.5035, 0.3346], ["Ge", 0.4913, 0.2419, 0.3335], ["Ge", 0.7468, 0.9937, 0.3343], ["Ge", 0.5029, 0.7479, 0.3372], ["Ge", 0.751, 0.5031, 0.3306], ["Ge", 0.125, 0.125, 0.2908], ["Ge", 0.375, 0.375, 0.2908], ["Ge", 0.125, 0.625, 0.2908], ["Ge", 0.375, 0.875, 0.2908], ["Ge", 0.625, 0.125, 0.2908], ["Ge", 0.875, 0.375, 0.2908], ["Ge", 0.625, 0.625, 0.2908], ["Ge", 0.875, 0.875, 0.2908], ["Ge", 0.0, 0.0, 0.2493], ["Ge", 0.25, 0.25, 0.2493], ["Ge", 0.0, 0.5, 0.2493], ["Ge", 0.25, 0.75, 0.2493], ["Ge", 0.5, 0.0, 0.2493], ["Ge", 0.75, 0.25, 0.2493], ["Ge", 0.5, 0.5, 0.2493], ["Ge", 0.75, 0.75, 0.2493], ["Ge", 0.125, 0.375, 0.2077], ["Ge", 0.375, 0.125, 0.2077], ["Ge", 0.125, 0.875, 0.2077], ["Ge", 0.375, 0.625, 0.2077], ["Ge", 0.625, 0.375, 0.2077], ["Ge", 0.875, 0.125, 0.2077], ["Ge", 0.625, 0.875, 0.2077], ["Ge", 0.875, 0.625, 0.2077], ["Ge", 0.0, 0.25, 0.1662], ["Ge", 0.25, 0.0, 0.1662], ["Ge", 0.0, 0.75, 0.1662], ["Ge", 0.25, 0.5, 0.1662], ["Ge", 0.5, 0.25, 0.1662], ["Ge", 0.75, 0.0, 0.1662], ["Ge", 0.5, 0.75, 0.1662], ["Ge", 0.75, 0.5, 0.1662], ["Ge", 0.125, 0.125, 0.1246], ["Ge", 0.375, 0.375, 0.1246], ["Ge", 0.125, 0.625, 0.1246], ["Ge", 0.375, 0.875, 0.1246], ["Ge", 0.625, 0.125, 0.1246], ["Ge", 0.875, 0.375, 0.1246], ["Ge", 0.625, 0.625, 0.1246], ["Ge", 0.875, 0.875, 0.1246], ["Ge", 0.9919, 0.0051, 0.0839], ["Ge", 0.2544, 0.2462, 0.084], ["Ge", 0.9987, 0.5042, 0.0841], ["Ge", 0.2487, 0.7552, 0.0803], ["Ge", 0.4962, 0.9971, 0.0784], ["Ge", 0.7441, 0.2539, 0.0819], ["Ge", 0.4987, 0.5088, 0.0789], ["Ge", 0.7475, 0.7475, 0.0812], ["Ge", 0.125, 0.3718, 0.0472], ["Ge", 0.3609, 0.1206, 0.0359], ["Ge", 0.1219, 0.8931, 0.0416], ["Ge", 0.3703, 0.6333, 0.0341], ["Ge", 0.6285, 0.3798, 0.0363], ["Ge", 0.8657, 0.1254, 0.0411], ["Ge", 0.6224, 0.8646, 0.0356], ["Ge", 0.8745, 0.619, 0.0394], ["Ge", 0.0018, 0.2527, 0.0059], ["Ge", 0.193, 0.0313, 0.9901], ["Ge", 0.9799, 0.7766, 0.0039], ["Ge", 0.2556, 0.4719, 0.002], ["Ge", 0.478, 0.273, 0.9985], ["Ge", 0.7575, 0.9885, 0.9953], ["Ge", 0.5073, 0.7427, 0.9842], ["Ge", 0.802, 0.4591, 0.9935], ["Nd", 0.2921, 0.8942, 0.9124], ["Nd", 0.1048, 0.7696, 0.7158], ["N", 0.2003, 0.5795, 0.6043], ["Nd", 0.5548, 0.4354, 0.5601], ["O", 0.9956, 0.7307, 0.5516], ["O", 0.6951, 0.231, 0.4512], ["Hf", 0.9319, 0.9797, 0.7507], ["Nd", 0.5058, 0.287, 0.6559], ["O", 0.8578, 0.9362, 0.6388], ["O", 0.7916, 0.5361, 0.9463], ["O", 0.1031, 0.8935, 0.8844], ["O", 0.2283, 0.7169, 0.7742], ["O", 0.7764, 0.9565, 0.5442], ["O", 0.2839, 0.2753, 0.46], ["Nd", 0.4848, 0.9629, 0.6583], ["O", 0.9519, 0.1211, 0.791], ["Nd", 0.478, 0.2249, 0.4859], ["Nd", 0.3991, 0.1053, 0.8422], ["N", 0.3658, 0.3748, 0.9785], ["O", 0.4854, 0.0478, 0.7782], ["O", 0.1795, 0.5143, 0.9585], ["Hf", 0.1673, 0.3613, 0.8555], ["Nd", 0.0473, 0.686, 0.4877], ["O", 0.5554, 0.615, 0.9562], ["N", 0.476, 0.8428, 0.9442], ["O", 0.917, 0.0492, 0.8738], ["N", 0.2816, 0.8995, 0.6923], ["O", 0.5081, 0.4456, 0.4642], ["O", 0.6562, 0.8893, 0.683], ["O", 0.0953, 0.5728, 0.7185], ["O", 0.9428, 0.9799, 0.46], ["N", 0.914, 0.3555, 0.9738], ["O", 0.8857, 0.3728, 0.7438], ["N", 0.092, 0.1576, 0.972], ["Nd", 0.1488, 0.7202, 0.8426], ["O", 0.4297, 0.4613, 0.7734], ["Hf", 0.9444, 0.2922, 0.5651], ["O", 0.8355, 0.7239, 0.4709], ["O", 0.2698, 0.7052, 0.8961], ["O", 0.6649, 0.5677, 0.5239], ["Nd", 0.9981, 0.9545, 0.5957], ["O", 0.5701, 0.4649, 0.6245], ["Nd", 0.1905, 0.461, 0.6675], ["O", 0.8531, 0.3761, 0.4236], ["Nd", 0.767, 0.1067, 0.8308], ["O", 0.2098, 0.5289, 0.8386], ["O", 0.1754, 0.5428, 0.5068], ["Nd", 0.4951, 0.6666, 0.4962], ["Nd", 0.5541, 0.9817, 0.5581], ["O", 0.0708, 0.905, 0.777], ["O", 0.0587, 0.7885, 0.639], ["O", 0.1635, 0.0571, 0.6129], ["O", 0.0431, 0.0855, 0.717], ["N", 0.1205, 0.3361, 0.5541], ["Nd", 0.8067, 0.7035, 0.8252], ["O", 0.7272, 0.6274, 0.688], ["O", 0.7551, 0.5323, 0.8577], ["Nd", 0.882, 0.5694, 0.7327], ["Nd", 0.2205, 0.5063, 0.7707], ["Hf", 0.6143, 0.9114, 0.9127], ["O", 0.1998, 0.1781, 0.8685], ["O", 0.7697, 0.0976, 0.7263], ["Hf", 0.744, 0.2729, 0.7335], ["N", 0.7138, 0.0263, 0.9453], ["N", 0.0128, 0.3773, 0.8825], ["Nd", 0.5926, 0.2014, 0.9101], ["Nd", 0.4031, 0.238, 0.7504], ["O", 0.5674, 0.0314, 0.4711], ["Nd", 0.096, 0.3409, 0.4848], ["Hf", 0.7989, 0.7931, 0.668], ["Nd", 0.2087, 0.1339, 0.6745], ["O", 0.7912, 0.9218, 0.7917], ["O", 0.9931, 0.5099, 0.4596], ["Hf", 0.1036, 0.2173, 0.7596], ["O", 0.407, 0.589, 0.5542], ["Nd", 0.3902, 0.6622, 0.6197], ["O", 0.519, 0.2622, 0.8492], ["Nd", 0.7716, 0.7444, 0.5427], ["Nd", 0.7714, 0.1154, 0.6468], ["Nd", 0.7768, 0.4884, 0.6359], ["Nd", 0.0926, 0.0334, 0.8363], ["Nd", 0.2722, 0.1936, 0.5747], ["O", 0.9149, 0.1507, 0.5984], ["N", 0.5766, 0.113, 0.6241], ["O", 0.3721, 0.3554, 0.5468], ["N", 0.213, 0.3039, 0.7215], ["Nd", 0.9308, 0.218, 0.9157], ["N", 0.7166, 0.7744, 0.8936], ["O", 0.9837, 0.5208, 0.6456], ["O", 0.8284, 0.4203, 0.5729], ["N", 0.4027, 0.8349, 0.4519], ["Nd", 0.3668, 0.5477, 0.9195], ["O", 0.0214, 0.7316, 0.9565], ["Hf", 0.0266, 0.6513, 0.608], ["O", 0.4904, 0.7905, 0.7481], ["O", 0.2978, 0.9189, 0.8388], ["Nd", 0.0002, 0.5425, 0.9269], ["O", 0.8765, 0.8846, 0.9832], ["O", 0.4071, 0.0903, 0.9099], ["O", 0.8273, 0.6928, 0.6133], ["O", 0.6903, 0.5825, 0.7758], ["O", 0.5853, 0.8026, 0.5284], ["O", 0.3704, 0.5598, 0.6796], ["O", 0.4643, 0.855, 0.6044], ["O", 0.307, 0.3745, 0.894], ["Nd", 0.8983, 0.4025, 0.8189], ["O", 0.7256, 0.2868, 0.7945], ["Nd", 0.6331, 0.9345, 0.7502], ["Nd", 0.3235, 0.896, 0.773], ["O", 0.1071, 0.1463, 0.4352], ["Nd", 0.7615, 0.4031, 0.491], ["N", 0.9006, 0.8148, 0.717], ["O", 0.2973, 0.2861, 0.6353], ["O", 0.6006, 0.0261, 0.8678], ["O", 0.7545, 0.307, 0.6723], ["N", 0.0989, 0.3456, 0.8001], ["Nd", 0.9226, 0.8614, 0.9121], ["Hf", 0.2471, 0.4846, 0.5547], ["Hf", 0.6726, 0.6038, 0.9074], ["O", 0.5325, 0.5317, 0.8808], ["O", 0.6357, 0.6183, 0.4375], ["O", 0.5733, 0.3156, 0.7224], ["O", 0.4039, 0.1312, 0.6937], ["O", 0.238, 0.1208, 0.783], ["N", 0.9111, 0.2567, 0.509], ["N", 0.294, 0.811, 0.6741], ["Nd", 0.5334, 0.597, 0.7304], ["O", 0.9458, 0.5913, 0.7957], ["O", 0.7646, 0.2484, 0.8811], ["Nd", 0.2742, 0.2251, 0.9352], ["Nd", 0.7982, 0.0821, 0.4918], ["Nd", 0.5827, 0.437, 0.8227], ["O", 0.6319, 0.285, 0.5236], ["O", 0.4111, 0.1049, 0.5361], ["O", 0.9626, 0.6927, 0.874]]}, "definitions": "The barrier for holes is the channel's valence edge less the insulator's, and that for electrons is the insulator's conduction edge less the channel's. By our own rule, the glass's valence edge passes over one filled level for every 20 anions, which in oxides usually puts it 0.2 to 0.7 eV under the highest, and with nitrogen can put it further. Its conduction edge passes over up to as many empty levels that are spread over fewer than ten atoms.", "notes_on_the_results": {"why_null": "Most of this design's stacks have no gap, so charge can cross their interfaces and pin the line-up. The mean barriers are left null, as are those of each stack with no gap."}, "run_times": ["r²SCAN and HSE06 on the channel's crystal in our DFT code (8 atoms): 44 s on 16 vCPUs (Intel Xeon).", "melt, quench and vibrations of the glass with PET-MAD, 6 runs (98 atoms): 1,474 to 2,121 s each on 4 vCPUs (AMD EPYC).", "r²SCAN relaxation of the glass in our DFT code, 6 runs (98 atoms): 288 to 1,120 s each on 16 vCPUs (AMD EPYC, Intel Xeon).", "levels of the glass in our DFT code, once with HSE06 and twice with dielectric-dependent PBE0, 6 runs (98 atoms): 275 to 828 s each on 16 vCPUs (AMD EPYC, Intel Xeon).", "melt and quench of the insulator on the channel with PET-MAD, 10 runs (223 atoms): 652 to 1,247 s each on 16 vCPUs (AMD EPYC, Intel Xeon).", "r²SCAN relaxation of the stack in our DFT code, 10 runs (223 atoms): 467 to 997 s each on 16 vCPUs (AMD EPYC, Intel Xeon)."]}